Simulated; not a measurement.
{"formula": "TiTe2", "space_group": "P-3m1", "property": "optical response and colour of a metal", "method": {"name": "r²SCAN+rVV10", "program": "dft", "known_error": "In our tests on 21 metals, its reflectance near 633 nm missed the measured one by 4 percentage points in the median, but by 19 to 28 in copper, TiN and AuAl₂, and in an earlier test by 38 in VN."}, "notes": ["The spectrum is that of independent particles, without local fields or spin–orbit coupling. The free electrons' damping isn't calculated, but taken as 0.1 eV. The transitions between bands are smeared by 0.1 eV, and their lifetimes, which would smooth peaks and dips, are left out.", "A reflectance is a flat surface's at normal incidence, and the colour is that of its mirror reflection in daylight. They and ε are means over polarisations. The film is free-standing and has that mean ε, and the sunlight is AM1.5G. The sphere is far smaller than the wavelength, and a value for a range is a mean over photon energy. The dip is the lowest clear local minimum from 390 to 750 nm, and its place is only rough.", "Local fields would change ε most for light polarised perpendicular to its layers.", "The lowest plasmon is taken as the first energy at which ε₁ rises through zero with an ε₂ under 2, or under 5 if that zero is sharp. The strongest peak of energy loss can lie far higher. Over 8 eV ε₁ often grazes zero, so the plasmon can be many eV wide, and another zero could have counted. Its energy hasn't been tested against measurement."], "caution": "The crystal's structure or ground state is in some doubt; see the notes after the results.", "values": {"unscreened_plasma_energy_of_free_electrons_eV": 2.76, "least_unscreened_plasma_energy_over_polarisations_eV": 1.92, "polarisation_of_plasmon_and_onset": "across c", "lowest_plasmon_eV": 17.63, "interband_onset_eV": null, "reflectance_percent": {"450 nm": 37, "550 nm": 36, "633 nm": 33, "650 nm": 35}, "permittivity_at_633_nm": {"ε1": 4.4, "ε2": 7.1}, "dip_in_reflectance": {"wavelength_nm": 620, "reflectance_percent": 32}, "interband_ε2": {"0.5 eV": 11, "0.75 eV": 25, "1 eV": 24, "1.25 eV": 25, "1.5 eV": 13, "2 eV": 7.1, "3 eV": 13, "5 eV": 6.0}, "colour_CIELAB": {"L*": 66, "a*": -1, "b*": -3, "C*": 3}, "sunlight_absorbed_by_an_opaque_piece_percent": 55, "daylight_through_a_10_nm_film_percent": 44, "width_of_hyperbolic_range_eV": 0.0, "absorption_of_a_small_sphere_in_water_um2_per_um3": {"400 to 700 nm": 14, "700 to 1350 nm": 6.5}, "mean_interband_ε2_from_800_to_2500_nm": 22}, "structure": {"cell": {"a": 3.78, "c": 6.622}, "sites": [["Ti", "1a", 0, 0, 0], ["Te", "2d", "1/3", "2/3", 0.2565]], "relaxed_in": "r²SCAN+rVV10", "starting_structure": "a guess, made by putting other elements into another crystal's structure, and relaxing or resizing it with learned potentials"}, "ground_state": {"method": "r²SCAN+rVV10", "program": "dft", "energy_above_hull_meV_per_atom": 0, "magnetic_order": "none"}, "notes_on_the_results": {"notes": ["The free electrons' plasma energy is 2.76 eV (3.1 across c and 1.9 along c). The plasmon is given for light polarised across c, where the crystal conducts best. That polarisation's ε₁ first rises through zero at 0.48 eV, but with an ε₂ of 17 that is too damped to count as a plasmon. The lowest zero that is sharp, or has little loss, is the plasmon at 17.63 eV.", "Up to 8 eV, the mean ε₂ of the transitions between bands has local peaks of 25 at 0.9 eV and 13 at 3.2 eV. For light polarised across c, the ε₂ of the transitions between bands is already over 1 at 0.3 eV, the lowest energy that is looked at, so no onset is given. A clear window, in which it stays under 1 just above the plasmon, is looked for only where the plasmon lies under 5 eV.", "Between 0.5 and 5 eV, a small sphere of it in water absorbs with its most prominent peak at 1.84 eV, where its cross-section for each volume is 18 μm² per μm³ and ε is −1.3 + 7.7i for the polarisation that absorbs most. By 5 eV that cross-section has risen further, to 80. The sphere's plasmon needs ε₁ near −3.5 and a small ε₂.", "From 1.22 eV to 1.89 eV, ε₁ is negative for one polarisation and positive for another, and that is the widest of several such stretches. But to count as hyperbolic it has to be larger in size than ε₂ in both, and no such range is 0.05 eV wide. Within that stretch it comes nearest at 1.52 eV, where ε is −10 + 15i across c and 10 + 7.6i along c.", "The remaining notes are on the crystal's structure and ground state.", "The crystal's relaxation began in space group P-3m1 with 9 atoms in the primitive cell, and ended within 0.03 Å of a smaller cell in that group.", "Only estimates put some other structures of this formula higher, so one may still be lower. They rest on stored DFT results in the DFT code's r²SCAN, shifted by a fit to the scale of the DFT code's r²SCAN+rVV10. Only the shift depends on structures that a learned potential relaxed."]}, "run_times": {"this_property": ["r²SCAN+rVV10 single point with independent-particle optics (3 atoms, 972 k-points, 52 bands, k·p interpolation between the k-points): 30 s on 4 vCPUs (AMD EPYC)."]}}